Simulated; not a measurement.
{"formula": "Ba2Ag3In2", "space_group": "Cmcm", "property": "relaxed structure and formation energy", "method": {"name": "r²SCAN", "program": "dft", "known_error": "On alloys and other crystals with few anions or none in our tests, it missed measured formation enthalpies by 0.05 eV per atom and volumes by 1.5% on average. Its competing phases and elements may have used any of our builds. Put on one zero, their energies agreed within 0.13 meV per atom in nine of ten, but about one magnetic run in fifty ended in another state."}, "notes": ["A learned potential took the relaxation's first steps, and DFT finished it. No distortion of lower symmetry was looked for, except any that an order of spins or orbitals brings, so the crystal may be unstable against one.", "The hull is built from a list of measured and predicted phases of these elements, in the same method. Most of those were relaxed by a learned potential and then loosely by DFT, which in a few left the potential's cell as it was.", "In our tests the cohesive energies of 22 transition metals missed by 0.4 eV per atom on average, and a compound carries its elements' errors in proportion.", "The states at the Fermi level are averaged over about 0.1 eV.", "A label such as Ba1 counts that element's sites, in the structure's order.", "The formation energy is relative to bcc Ba, fcc Ag and tetragonal In.", "Our list of phases has no other structure of this formula, so none was compared."], "structure": {"cell": {"a": 4.732, "b": 21.049, "c": 8.118}, "sites": [["Ba", "4c", 0, 0.0616, 0.25], ["Ba", "4c", 0, 0.85, 0.25], ["Ag", "4c", 0, 0.2273, 0.25], ["Ag", "8f", 0, 0.4412, 0.0722], ["In", "8f", 0, 0.3065, 0.5589]], "relaxed_in": "r²SCAN", "before_relaxation": {"source": "a calculated one from the Alexandria database", "space_group": "Cmcm", "cell": {"a": 4.82, "b": 21.29, "c": 8.11}, "sites": [["Ba", "4c", 0, 0.0597, 0.25], ["Ba", "4c", 0, 0.8485, 0.25], ["Ag", "4c", 0, 0.2258, 0.25], ["Ag", "8f", 0, 0.4405, 0.0705], ["In", "8f", 0, 0.3069, 0.5572]]}}, "values": {"formation_energy_eV_per_atom": -0.363, "energy_above_hull_meV_per_atom": 47, "cohesive_energy_eV_per_atom": 2.86, "band_gap_eV": 0.0, "states_at_fermi_level_per_eV_per_atom": 0.49, "unenhanced_sommerfeld_coefficient_mJ_per_K2_per_mol_of_atoms": 1.17, "density_g_per_cm3": 6.8, "volume_Å3_per_atom": 28.88, "magnetic_order": "none", "dimensions_of_bonding": 3, "is_polar": false, "nearest_neighbours_Å": {"Ag–Ag": 2.74, "Ag–In": 2.92, "Ba–Ag": 3.37}, "neighbours": {"Ba1": "9 Ag (1 at 3.49, 4 at 3.53 and 4 at 3.76 Å) and 4 In at 3.96 Å", "Ba2": "6 Ag (4 at 3.37 and 2 at 3.50 Å) and 6 In (4 at 3.57 and 2 at 3.64 Å)", "Ag1": "6 In (4 at 2.92 and 2 at 3.01 Å) and 3 Ba (1 at 3.49 and 2 at 3.50 Å)", "Ag2": "2 Ag at 2.74 and 2.89 Å, 1 In at 3.03 Å and 6 Ba (2 at 3.37, 2 at 3.53 and 2 at 3.76 Å)", "In": "4 Ag (2 at 2.92, 1 at 3.01 and 1 at 3.03 Å), 3 In (1 at 3.10 and 2 at 3.49 Å) and 5 Ba (2 at 3.57, 1 at 3.64 and 2 at 3.96 Å)"}, "lowest_mixture_of_other_formulas": [{"formula": "BaIn2", "space_group": "Imma", "share_of_atoms": 0.429, "formation_energy_eV_per_atom": -0.655, "structure_is_from": "the Materials Project"}, {"formula": "BaAg2", "space_group": "P6/mmm", "share_of_atoms": 0.286, "formation_energy_eV_per_atom": -0.291, "structure_is_from": "the Materials Project"}, {"formula": "BaAg5", "space_group": "P6/mmm", "share_of_atoms": 0.286, "formation_energy_eV_per_atom": -0.164, "structure_is_from": "the Materials Project"}], "energy_above_that_mixture_meV_per_atom": 47}, "notes_on_the_results": {"notes": ["The BaAg₂ in the mixture lies 7 meV per atom below a measured form, which is in space group Imma (COD 2009180).", "The relaxed crystal is itself among the listed phases, one from Alexandria.", "No lower state came from starting with parallel spins."]}, "run_times": {"relaxation_and_ground_state": ["The learned potential PET-MAD, first guess at the structure, which DFT may not use (14 atoms): 9 s on 4 vCPUs (Intel Xeon).", "r²SCAN single point, 2 runs (14 atoms): 19 s (135 k-points, light settings) and 26 s (36 k-points, spin-polarised) on 4 vCPUs (AMD EPYC).", "r²SCAN single point, 3 runs (14 atoms): from 10 s (135 k-points, spin-polarised, light settings) to 14 s (240 k-points) on 16 vCPUs (AMD EPYC), summing to 38 s.", "r²SCAN relaxation (14 atoms, 135 k-points, 5 steps): 25 s on 16 vCPUs (AMD EPYC).", "r²SCAN single point with band energies (14 atoms, 135 k-points, bands at 142 k-points): 18 s on 16 vCPUs (AMD EPYC).", "Together these used 25 vCPU-minutes."]}}